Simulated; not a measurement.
{"material": "amorphous As₃₃Ga₁₂Se₅₅", "nominal_atomic_percent": {"As": 33.0, "Ga": 12.0, "Se": 55.0}, "how_its_cells_were_made": "A learned potential (a NEP) cooled 6 melts of about 100 atoms (starting temperature 1200 K) at 0.7 K/ps, under 0.3 GPa, and another, PET-MAD, annealed them. VASP, in r²SCAN+rVV10 without spin, then relaxed each glass's atoms and volume at 0 K. The melts were cooled under a load, which was chosen to bring six trial glasses near their measured densities. So fast a quench leaves more disorder than a real glass has, and the composition may really crystallise or unmix.", "cell": "Number 4 of 6. One cell's values scatter about the glass's.", "atoms_in_the_cell": {"As": 34, "Ga": 12, "Se": 56}, "structure": {"method": "A learned potential's quench, last relaxed in r²SCAN+rVV10 by our DFT code.", "cubic_cell_side_angstrom": 14.195, "positions_angstrom": {"As": [[9.07, 13.84, 7.89], [9.66, 4.37, 3.74], [11.91, 1.26, 6.02], [7.07, 6.14, 6.27], [10.41, 4.89, 7.63], [13.52, 4.58, 3.13], [7.6, 0.4, 11.2], [10.06, 3.15, 5.86], [0.08, 4.76, 0.75], [1.87, 4.61, 7.39], [13.95, 5.11, 8.69], [4.28, 10.38, 2.44], [9.85, 2.78, 13.42], [11.95, 10.73, 12.27], [11.91, 14.0, 9.99], [5.45, 12.54, 7.79], [8.48, 8.79, 10.78], [3.68, 2.11, 5.32], [7.68, 11.77, 1.94], [6.58, 11.87, 13.9], [10.64, 13.46, 5.13], [7.48, 1.27, 8.87], [3.96, 6.25, 12.07], [5.31, 9.6, 9.92], [12.75, 7.7, 4.97], [11.73, 8.32, 11.8], [7.53, 2.76, 6.19], [10.06, 11.22, 1.25], [0.12, 13.6, 7.86], [12.36, 13.2, 3.36], [6.81, 4.4, 4.41], [2.63, 7.67, 8.94], [0.93, 9.27, 1.9], [13.76, 1.64, 13.03]], "Ga": [[0.76, 7.42, 12.75], [6.05, 4.41, 14.16], [3.31, 7.01, 1.26], [7.16, 8.35, 0.65], [1.68, 2.19, 9.75], [4.59, 13.66, 3.24], [0.78, 12.33, 14.12], [9.38, 6.12, 13.05], [13.34, 10.75, 5.93], [7.34, 1.65, 2.3], [5.56, 0.85, 14.05], [2.87, 13.8, 11.35]], "Se": [[13.43, 6.95, 0.35], [1.41, 3.02, 5.67], [4.5, 13.08, 0.78], [7.3, 8.98, 8.69], [2.5, 8.7, 13.93], [5.06, 0.93, 11.67], [2.69, 0.96, 3.46], [5.17, 4.21, 11.99], [11.4, 5.56, 2.63], [4.66, 6.73, 9.81], [13.61, 2.84, 9.34], [10.74, 13.52, 1.61], [8.01, 6.46, 11.13], [9.47, 7.96, 0.37], [1.72, 5.5, 11.68], [4.38, 11.57, 4.45], [8.43, 4.43, 0.4], [13.03, 9.79, 3.68], [1.68, 11.56, 2.1], [7.89, 0.45, 0.26], [2.41, 4.83, 1.36], [6.93, 9.59, 2.74], [5.64, 12.04, 10.11], [4.42, 4.33, 4.67], [5.87, 9.7, 13.33], [12.64, 5.05, 6.64], [1.9, 1.75, 12.14], [9.77, 12.85, 10.01], [13.59, 8.62, 7.02], [3.37, 3.65, 8.9], [12.23, 14.05, 12.39], [3.68, 9.71, 8.13], [7.64, 12.25, 6.9], [9.64, 2.16, 2.84], [12.98, 1.28, 3.89], [5.7, 6.44, 1.32], [1.03, 12.22, 6.16], [7.17, 4.4, 7.94], [2.34, 14.19, 8.87], [3.02, 8.45, 3.31], [2.1, 11.79, 12.2], [11.22, 4.61, 12.59], [9.46, 6.66, 6.28], [13.94, 8.62, 10.94], [5.2, 2.68, 1.4], [2.87, 6.66, 6.75], [0.48, 6.47, 4.11], [0.33, 0.4, 0.71], [10.66, 8.8, 9.69], [13.15, 10.72, 0.17], [8.65, 2.57, 11.32], [9.75, 11.52, 13.09], [13.38, 12.16, 9.52], [6.53, 0.47, 4.18], [5.36, 0.72, 8.04], [11.17, 11.61, 6.53]]}}, "density": {"method": "The volume that VASP's r²SCAN+rVV10 gave after the learned potential's quench.", "known_error": "It was about 4% under the measured density in 32 chalcogenide glasses and films.", "g_per_cm3": 4.53}, "thermal_conductivity": {"method": "Calculated by the harmonic theory of Allen and Feldman, in r²SCAN+rVV10 without spin, by our plane-wave PAW DFT code. That relaxed the cell's atoms again at its volume, to 0.003 eV/Å, and found its force constants by perturbation theory, at 420 eV and Γ. They were interpolated to 4×4×4 wavevectors, with the long-ranged forces of the Born charges. A mode's diffusivity sums its couplings to the others by the heat flux, and we gave that sum's delta function a Gaussian's standard deviation of 0.39 meV, which is four spacings of the lower half of the modes. The modes have Bose–Einstein statistics, and the structure is frozen at every temperature. Anharmonicity, the long free paths of sound waves, any electrons' heat and a film's interfaces are left out.", "known_error": "It usually reads low, and it failed its check on changes. For about 35 chalcogenide glasses and films at room temperature, it gave a median of about 0.75 of the measured value, and 0.6 to 1.15 for eight in ten. Most bulk selenides read about 0.7, as did Ge₂Sb₂Te₅, the best-measured film, while one laboratory's films and two Te-rich glasses mostly read high. It followed the changes among bulk Ge–Ga–Se glasses, but among like tellurides it did worse than assuming none. Other temperatures are unchecked, and many such glasses soften or crystallise below 600 K.", "at_300_k_w_per_m_k": 0.165, "along_x_y_and_z_at_300_k_w_per_m_k": [0.177, 0.197, 0.123], "by_temperature_w_per_m_k": {"100 K": 0.145, "150 K": 0.156, "200 K": 0.161, "250 K": 0.164, "300 K": 0.165, "400 K": 0.167, "500 K": 0.168, "600 K": 0.168}}, "dielectric_response": {"method": "Perturbation theory in r²SCAN+rVV10 by our DFT code, on one shifted k-point, with the ions' part from the harmonic modes at Γ. One soft mode can dominate that part in a cell.", "known_error": "These weren't checked against measurements, and defect levels in a quenched cell's gap can inflate them. In 99 chalcogenide cells the electronic constant was a median 6% above that of a method in VASP, and the static one 9%.", "electronic_dielectric_constant": 8.48, "static_dielectric_constant": 15.8, "mean_born_charges_e": {"As": 1.52, "Ga": 2.49, "Se": -1.46}}, "run_times": ["r²SCAN+rVV10 relaxation, perturbation theory with a field and Allen–Feldman sums in our DFT code (102 atoms): 3,962 s on 16 vCPUs (AMD EPYC)."]}